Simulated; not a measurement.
{"property": "hyperfine couplings of a paramagnetic defect, as ESR and ENDOR would see them", "host": "rutile SnO₂", "formula": "SnO2", "defect": "In on a site of Sn next to In on a site of Sn", "symbol": "In_Sn–In_Sn", "charge": 0, "spin_S": "1", "method": "Every coupling is calculated by DFT, and not measured, in the plane-wave PAW program VASP 6.6.1 (a patched build), with the tensors as in Szász, Hornos, Marsman and Gali (Phys. Rev. B 88, 075202). Each is under its method's name: the screened hybrid HSE06; DD-PBE0, an unscreened hybrid with a share of 1/ε∞ = 0.243 of exact exchange (with ε∞ from r²SCAN in our DFT code); the meta-GGA r²SCAN; or the GGA PBEsol. With less exact exchange a trapped carrier tends to spread further. The cell has 120 sites, on r²SCAN's lattice from our DFT code, with the Γ point alone, a cutoff of 400 eV and the PAW files In_d, O and Sn_d_GW. The starting structure and the spin came from an earlier search over sites, shapes and spins, in r²SCAN and HSE06 in our DFT code. HSE06 relaxed it at that spin, aiming at forces under 0.05 eV/Å. Each method was then made self-consistent at that one structure and spin, from HSE06's orbitals. The contact term includes VASP's perturbative term for the core's polarisation at O, which VASP finds with a GGA's potential in every method. It leaves out the frozen core's polarisation at In and Sn. No zero-field splitting is given, since this method can't give one for spins on heavier atoms or on separate anions. The calculation is scalar-relativistic, with no spin–orbit coupling, and so has no g shift and no orbital term. It has no vibrations either. Nuclear spins, moments and abundances are from EasySpin's table, after Stone (IAEA INDC(NDS)-0658 and 0650).", "lab_check": "For nuclei other than transition-metal guests' own, the method passed its check against 73 measured couplings of 45 centres: HSE06's median error in a coupling's size was 7%, with 65 within 30%. DD-PBE0's was 7%, r²SCAN's 10% and PBEsol's 19%. HSE06's median error in 16 measured quadrupole couplings' sizes was 8%, and 58 of 71 centres had the point group of their source's model. Signs weren't checked, and many of the measured values were read from abstracts or from others' tables. Another 8 measured centres have no finished calculation.", "known_error": "In tests in HSE06 on a few centres, the largest coupling of the atom with the most spin changed by up to 7% in a cell twice as large (5 centres, in SiC, AlN, Si₃N₄ and HfO₂), by up to 3% with a higher cutoff and finer grids (9 centres), and by under 1% when relaxed further (10). In the first two of those tests, weaker couplings changed by up to 11% and 6%. All of those were at the Γ point. For five more centres in smaller cells of InGaZnO₄, In₂O₃ and ZnO, three of them at a mean-value point, the higher cutoff and finer grids changed none by over 4%. In narrower gaps the spin reaches further, and the errors are larger: for Se⁺ in Si, in PBEsol, 512 sites on a mesh changed the nearest Si's coupling by about 20%, and a weaker one by over a factor of two. Each PAW file was tested on a few small radicals or free ions, against all-electron X2C in PySCF in the same functional, with the coupling's operator by our own code. Each isotope below has VASP's error in a for the worst test with s-like spin, and for the worst with pure p or d spin, whose a comes from polarisation alone, where there was such a test. Those errors are percentages of the all-electron HSE06 value, and a positive one lies on the side away from zero. With p or d spin, much of r²SCAN's and PBEsol's difference from HSE06 in a is this error in the core's treatment, so b and the atoms' spins compare the functionals more fairly. The field gradients weren't tested in that way. Quadrupole couplings of B, Zn, Ga, Ge and In may be somewhat off. Searching 61 defects again, with three times the random moves, found a lower state at 7 of their 183 stable charges (4%).", "definitions": "Couplings are for H = S·A·I, with the state's whole spin S, and include the sign of the isotope's magnetic moment. The isotropic part a is the contact term. The axial part b is half of the dipolar principal value of largest size, so an axial tensor has a + 2b along its axis and a − b across it. At g = 2, 28.0 MHz splits a line by 1 mT. Vzz is the electric field gradient's principal value of largest size, and η is |Vxx − Vyy|/|Vzz|. In the methods other than HSE06, b and Vzz are from the principal values whose axes lie nearest to HSE06's. An atom's spin is the net spin, in electrons, of all the space that is nearer to it than to any other atom, so a vacancy's is shared among its neighbours. The parts by angular momentum are those within its PAW sphere, which misses much of a diffuse orbital and can take in some of a neighbour's. Places are in Å from the defect's middle. They and the axes are in the Cartesian frame of the primitive cell below. A small v is a vacancy.", "notes": ["In PBEsol a level is partly filled, or a filled one lies above an empty one, so there the state isn't a gapped ground state at this spin."], "structure_in_HSE06": {"in_words": "One In lies on a 6-fold site of Sn, with 6 O at 2.07 to 2.23 Å. One In lies on a 6-fold site of Sn, with 6 O at 2.07 to 2.30 Å. Those two atoms are 4.08 Å apart.", "atoms_as_element_x_y_z_spin": ["In 1.33 -1.33 0.79 0.00", "In -1.33 1.33 -0.79 -0.01", "O -2.13 2.13 -2.53 0.00", "O 2.77 -2.81 0.78 0.00", "O -2.14 2.13 0.93 0.00", "O 0.34 2.61 -0.81 0.02", "O -2.59 -0.37 -0.80 0.02", "O 0.29 -2.17 2.46 0.01", "O 2.16 -0.28 2.46 0.01", "O 2.13 -0.26 -0.89 0.02", "O 0.27 -2.15 -0.88 0.02", "O -0.25 0.25 0.86 0.92", "O -0.21 0.21 -2.47 0.90"]}, "spin_on_all_atoms_by_element": {"HSE06": {"In": -0.01, "O": 2.04, "Sn": -0.02}, "DD-PBE0": {"In": -0.01, "O": 2.04, "Sn": -0.02}, "r²SCAN": {"In": -0.01, "O": 2.05, "Sn": -0.04}, "PBEsol": {"In": -0.01, "O": 2.05, "Sn": -0.04}}, "isotopes": {"¹¹⁵In": {"I": "9/2", "γ/2π_MHz/T": 9.386, "Q_barn": 0.77, "natural_abundance_percent": 95.71, "tests_on_radicals": {"with s-like spin": {"all_electron_a_in_HSE06_MHz": 3007, "VASP's_error_percent": {"HSE06": -3, "r²SCAN": 0, "PBEsol": 1}}, "with pure p spin": {"all_electron_a_in_HSE06_MHz": -489, "VASP's_error_percent": {"HSE06": -3, "r²SCAN": 2, "PBEsol": -2}}, "VASP's_error_in_b_in_HSE06_percent": 0}}, "¹⁷O": {"I": "5/2", "γ/2π_MHz/T": -5.774, "Q_barn": -0.0256, "natural_abundance_percent": 0.038, "tests_on_radicals": {"with s-like spin": {"all_electron_a_in_HSE06_MHz": -275, "VASP's_error_percent": {"HSE06": 3, "r²SCAN": 15, "PBEsol": 6}}, "with pure p spin": {"all_electron_a_in_HSE06_MHz": -58.8, "VASP's_error_percent": {"HSE06": 5, "r²SCAN": 69, "PBEsol": 19}}, "VASP's_error_in_b_in_HSE06_percent": 2}}, "¹¹⁹Sn": {"I": "1/2", "γ/2π_MHz/T": -15.966, "natural_abundance_percent": 8.59, "tests_on_radicals": {"with s-like spin": {"all_electron_a_in_HSE06_MHz": -4108, "VASP's_error_percent": {"HSE06": -2, "r²SCAN": -3, "PBEsol": 4}}, "with pure p spin": {"all_electron_a_in_HSE06_MHz": -1134, "VASP's_error_percent": {"HSE06": -9, "r²SCAN": -22, "PBEsol": 8}}, "VASP's_error_in_b_in_HSE06_percent": 0}}}, "about_the_shells": "No symmetry was imposed on the runs. The approximate point group has those of the crystal's operations that keep the nearby atoms within 0.07 Å (0.2 Å in a flexible network, if its bonds match), and the main spins and their couplings within 15%, in HSE06 or on a mesh if one was run. Spins and tensors are averaged over it, since the supercell and its k-point often have less symmetry than the defect. Where they split like nuclei by more than that, the group found is too low. A shell is the nuclei of one element that lie about as far from the defect's middle and whose principal values match within about 5% of the largest, by symmetry or by chance. Its values are their mean, and its place, neighbours and axis are those of one of them. Only the defect's own atoms, those with the most spin and the most strongly coupled are given, and none that lies nearly as close to the defect's image in the next cell. The values are for one frozen structure, whose spin can be gathered on fewer atoms than ESR finds. A real centre that hops or tunnels between like distortions shows their average, and one on another of the host's sites may differ.", "approximate_point_group": "Cs", "shells": [{"nucleus": "¹¹⁵In", "count": 1, "role": "the defect's own", "place_Å": "-1.33 1.33 -0.79", "from_the_nearest_atom_with_the_most_spin_Å": 2.25, "neighbours": "6 O at 2.07 to 2.30 Å", "spin_on_each_atom": {"HSE06": -0.009, "DD-PBE0": -0.009, "r²SCAN": -0.01, "PBEsol": -0.008}, "spin_in_its_sphere_in_HSE06": {"s": -0.005, "p": -0.008, "d": -0.002}, "isotropic_a_MHz": {"HSE06": -51.5, "DD-PBE0": -50.6, "r²SCAN": -52.8, "PBEsol": -55.1}, "axial_b_MHz": {"HSE06": -1.13, "DD-PBE0": -1.13, "r²SCAN": -1.05, "PBEsol": -0.76}, "principal_values_in_HSE06_MHz": [-53.7, -50.4, -50.3], "axis_of_b_in_HSE06": "-0.71 0.71 -0.06", "quadrupole_coupling_eQVzz/h_MHz": {"HSE06": 214, "DD-PBE0": 214, "r²SCAN": 192, "PBEsol": 177}, "η_in_HSE06": 0.14}, {"nucleus": "¹¹⁵In", "count": 1, "role": "the defect's own", "place_Å": "1.33 -1.33 0.79", "from_the_nearest_atom_with_the_most_spin_Å": 2.23, "neighbours": "6 O at 2.07 to 2.23 Å", "spin_on_each_atom": {"HSE06": -0.004, "DD-PBE0": -0.004, "r²SCAN": -0.006, "PBEsol": -0.004}, "spin_in_its_sphere_in_HSE06": {"s": -0.003, "p": -0.005, "d": -0.001}, "isotropic_a_MHz": {"HSE06": -30.9, "DD-PBE0": -30.5, "r²SCAN": -38.0, "PBEsol": -41.1}, "axial_b_MHz": {"HSE06": -0.75, "DD-PBE0": -0.74, "r²SCAN": -0.81, "PBEsol": -0.61}, "principal_values_in_HSE06_MHz": [-32.4, -30.3, -30.1], "axis_of_b_in_HSE06": "0.70 -0.70 -0.11", "quadrupole_coupling_eQVzz/h_MHz": {"HSE06": -122, "DD-PBE0": -121, "r²SCAN": -108, "PBEsol": -102}, "η_in_HSE06": 0.59}, {"nucleus": "¹⁷O", "count": 1, "role": "the one with the most spin in HSE06", "place_Å": "-0.25 0.25 0.86", "neighbours": "1 Sn at 2.13 Å and 2 In at 2.23 to 2.25 Å", "spin_on_each_atom": {"HSE06": 0.917, "DD-PBE0": 0.916, "r²SCAN": 0.804, "PBEsol": 0.578}, "spin_in_its_sphere_in_HSE06": {"s": 0.013, "p": 0.724}, "isotropic_a_MHz": {"HSE06": -24.7, "DD-PBE0": -24.6, "r²SCAN": -47.0, "PBEsol": -10.1}, "core's_part_of_a_in_HSE06_MHz": 57.2, "axial_b_MHz": {"HSE06": -66.6, "DD-PBE0": -66.6, "r²SCAN": -59.3, "PBEsol": -41.1}, "principal_values_in_HSE06_MHz": [-158, 42.3, 41.4], "axis_of_b_in_HSE06": "0.71 0.71 0.00", "quadrupole_coupling_eQVzz/h_MHz": {"HSE06": -14.1, "DD-PBE0": -14.1, "r²SCAN": -11.8, "PBEsol": -6.12}, "η_in_HSE06": 0.18}, {"nucleus": "¹⁷O", "count": 1, "place_Å": "-0.21 0.21 -2.47", "from_the_nearest_atom_with_the_most_spin_Å": 3.33, "neighbours": "2 Sn at 2.16 to 2.18 Å and 1 In at 2.30 Å", "spin_on_each_atom": {"HSE06": 0.897, "DD-PBE0": 0.895, "r²SCAN": 0.724, "PBEsol": 0.517}, "spin_in_its_sphere_in_HSE06": {"s": 0.013, "p": 0.712}, "isotropic_a_MHz": {"HSE06": -25.4, "DD-PBE0": -25.2, "r²SCAN": -42.2, "PBEsol": -9.37}, "core's_part_of_a_in_HSE06_MHz": 56.4, "axial_b_MHz": {"HSE06": -65.6, "DD-PBE0": -65.5, "r²SCAN": -53.8, "PBEsol": -37.0}, "principal_values_in_HSE06_MHz": [-157, 40.5, 39.8], "axis_of_b_in_HSE06": "0.71 0.71 0.00", "quadrupole_coupling_eQVzz/h_MHz": {"HSE06": -13.6, "DD-PBE0": -13.6, "r²SCAN": -9.84, "PBEsol": -4.6}, "η_in_HSE06": 0.26}, {"nucleus": "¹¹⁹Sn", "count": 1, "place_Å": "-1.23 1.22 2.48", "from_the_nearest_atom_with_the_most_spin_Å": 2.13, "neighbours": "6 O at 2.01 to 2.13 Å", "spin_on_each_atom": {"HSE06": -0.007, "DD-PBE0": -0.007, "r²SCAN": -0.008, "PBEsol": -0.007}, "spin_in_its_sphere_in_HSE06": {"s": -0.004, "p": -0.007, "d": -0.003, "f": 0.001}, "isotropic_a_MHz": {"HSE06": 74.9, "DD-PBE0": 74.6, "r²SCAN": 79.9, "PBEsol": 96.1}, "axial_b_MHz": {"HSE06": 3.22, "DD-PBE0": 3.18, "r²SCAN": 3.15, "PBEsol": 2.34}, "principal_values_in_HSE06_MHz": [81.3, 73.4, 69.9], "axis_of_b_in_HSE06": "-0.53 0.53 0.65"}, {"nucleus": "¹¹⁹Sn", "count": 1, "place_Å": "-1.22 1.23 -4.08", "from_the_nearest_atom_with_the_most_spin_Å": 5.13, "neighbours": "6 O at 2.01 to 2.16 Å", "spin_on_each_atom": {"HSE06": -0.006, "DD-PBE0": -0.006, "r²SCAN": -0.007, "PBEsol": -0.006}, "spin_in_its_sphere_in_HSE06": {"s": -0.003, "p": -0.007, "d": -0.003, "f": 0.001}, "isotropic_a_MHz": {"HSE06": 61.3, "DD-PBE0": 61.3, "r²SCAN": 68.0, "PBEsol": 78.6}, "axial_b_MHz": {"HSE06": 2.94, "DD-PBE0": 2.9, "r²SCAN": 2.76, "PBEsol": 2.03}, "principal_values_in_HSE06_MHz": [67.2, 60.2, 56.6], "axis_of_b_in_HSE06": "0.55 -0.55 0.63"}, {"nucleus": "¹¹⁹Sn", "count": 1, "place_Å": "1.33 -1.34 -2.40", "from_the_nearest_atom_with_the_most_spin_Å": 3.96, "neighbours": "6 O at 2.01 to 2.18 Å", "spin_on_each_atom": {"HSE06": -0.006, "DD-PBE0": -0.006, "r²SCAN": -0.008, "PBEsol": -0.006}, "spin_in_its_sphere_in_HSE06": {"s": -0.003, "p": -0.006, "d": -0.003, "f": 0.001}, "isotropic_a_MHz": {"HSE06": 51.3, "DD-PBE0": 51.5, "r²SCAN": 62.0, "PBEsol": 72.2}, "axial_b_MHz": {"HSE06": 2.17, "DD-PBE0": 2.15, "r²SCAN": 2.13, "PBEsol": 1.56}, "principal_values_in_HSE06_MHz": [55.7, 50.3, 48.0], "axis_of_b_in_HSE06": "0.70 -0.70 0.09"}, {"nucleus": "¹¹⁹Sn", "count": 2, "place_Å": "1.23 3.54 -5.60", "from_the_nearest_atom_with_the_most_spin_Å": 7.4, "neighbours": "6 O at 2.05 to 2.08 Å", "spin_on_each_atom": {"HSE06": 0.0, "DD-PBE0": 0.0, "r²SCAN": 0.0, "PBEsol": -0.001}, "spin_in_its_sphere_in_HSE06": {"d": 0.001}, "isotropic_a_MHz": {"HSE06": 8.92, "DD-PBE0": 8.77, "r²SCAN": 15.1, "PBEsol": 16.0}, "axial_b_MHz": {"HSE06": -0.47, "DD-PBE0": -0.48, "r²SCAN": -0.31, "PBEsol": -0.17}, "principal_values_in_HSE06_MHz": [9.45, 9.34, 7.97], "axis_of_b_in_HSE06": "-0.45 -0.57 0.69"}], "agreement_between_methods": {"about": "Each is against HSE06. The overlap is 1 − Σ|s − s′|/Σ(|s| + |s′|) over all atoms, and is 1 where their spins are the same. The counts and the mean are over the shells above that have a principal value of 5 MHz or more in HSE06, and the mean is of the changes' sizes, in the principal value whose axis lies nearest to that of HSE06's largest. DD-PBE0 has nearly HSE06's share of exact exchange in this host, so their agreement is little test.", "DD-PBE0": {"overlap_of_the_atoms'_spins": 1.0, "shells_with_the_same_sign_of_a": "8 of 8", "same_strongest_shell": true, "mean_change_in_the_largest_principal_value_percent": 1}, "r²SCAN": {"overlap_of_the_atoms'_spins": 0.86, "shells_with_the_same_sign_of_a": "8 of 8", "same_strongest_shell": true, "mean_change_in_the_largest_principal_value_percent": 17}, "PBEsol": {"overlap_of_the_atoms'_spins": 0.65, "shells_with_the_same_sign_of_a": "8 of 8", "same_strongest_shell": false, "mean_change_in_the_largest_principal_value_percent": 35}}, "host_crystal": {"space_group": "P4_2/mnm", "primitive_cell_Å": ["0.0000 0.0000 3.2007", "4.7596 0.0000 0.0000", "0.0000 4.7596 0.0000"], "supercell_matrix": [[-2, 2, -1], [2, -1, -2], [-2, -2, 1]], "nearest_image_Å": 12.4}, "run_times": ["a rough start in PBEsol or PBEsol+U, an HSE06 relaxation, and the couplings in HSE06 and then in the three other methods, in VASP (120 atoms): 6,360 s on 16 vCPUs (AMD EPYC)."]}